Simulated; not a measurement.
{"formula": "As2TeSe2", "space_group": "C2/m", "property": "relaxed structure and formation energy", "method": {"name": "r²SCAN+rVV10", "program": "dft", "known_error": "On crystals of molecules or chains in our tests, it missed measured formation enthalpies by 0.07 eV per atom and volumes by 3% on average. Its competing phases and elements may have used any of our builds. Put on one zero, their energies agreed within 0.13 meV per atom in nine of ten, but about one magnetic run in fifty ended in another state."}, "notes": ["The values with spin–orbit coupling rest on a further run, with no atom moved. All the others leave it out.", "The hull is built from a list of measured and predicted phases of these elements, in the same method. Most of those were relaxed by a learned potential and then loosely by DFT, which in a few left the potential's cell as it was.", "A label such as As1 counts that element's sites, in the structure's order.", "The formation energy is relative to grey As, trigonal Te and trigonal Se.", "Without spin–orbit coupling, a narrow gap in r²SCAN+rVV10 of a compound of Sb, Te, Hg or Tl can be too wide as well as too narrow."], "structure": {"cell": {"a": 14.327, "b": 3.842, "c": 9.507, "beta": 94.86}, "sites": [["As", "4i", 0.1178, 0, 0.4333], ["As", "4i", 0.2952, 0, 0.8632], ["Te", "4i", 0.4738, 0, 0.7213], ["Se", "4i", 0.1373, 0, 0.9653], ["Se", "4i", 0.2662, 0, 0.3298]], "relaxed_in": "r²SCAN+rVV10", "before_relaxation": {"source": "a calculated one, made by putting other elements into a structure from the Materials Project or the Crystallography Open Database and relaxing it with the learned potential PET-OMat", "space_group": "C2/m", "cell": {"a": 15.056, "b": 3.865, "c": 9.669, "beta": 95.16}, "sites": [["As", "4i", 0.1275, 0, 0.4396], ["As", "4i", 0.2937, 0, 0.8629], ["Te", "4i", 0.4631, 0, 0.7132], ["Se", "4i", 0.1425, 0, 0.9662], ["Se", "4i", 0.2676, 0, 0.3304]]}}, "values": {"formation_energy_eV_per_atom": -0.092, "energy_above_hull_meV_per_atom": 2, "cohesive_energy_eV_per_atom": 2.9, "band_gap_eV": 0.72, "gap_is_direct": false, "least_direct_gap_eV": 0.84, "density_g_per_cm3": 5.55, "volume_Å3_per_atom": 26.07, "magnetic_order": "none", "formation_energy_with_spin_orbit_eV_per_atom": -0.089, "band_gap_with_spin_orbit_eV": 0.66, "least_direct_gap_with_spin_orbit_eV": 0.79, "dimensions_of_bonding": 1, "is_polar": false, "nearest_neighbours_Å": {"As–Se": 2.42, "As–Te": 2.69}, "neighbours": {"As1": "1 Se at 2.42 Å and 2 Te at 2.69 Å", "As2": "5 Se (1 at 2.54, 2 at 2.65 and 2 at 2.75 Å) and 1 Te at 2.99 Å", "Te": "3 As (2 at 2.69 and 1 at 2.99 Å)", "Se1": "3 As (1 at 2.54 and 2 at 2.65 Å)", "Se2": "3 As (1 at 2.42 and 2 at 2.75 Å)"}, "lowest_mixture_of_other_formulas": [{"formula": "As2Se3", "space_group": "P2_1/c", "share_of_atoms": 0.667, "formation_energy_eV_per_atom": -0.137, "structure_is_from": "the Materials Project"}, {"formula": "As2Te3", "space_group": "C2/m", "share_of_atoms": 0.333, "formation_energy_eV_per_atom": -0.007, "structure_is_from": "the Materials Project"}], "energy_above_that_mixture_meV_per_atom": 2}, "measured": ["Measured on As2Se2Te (amorphous): optical gap 1.0 eV (298 K, photon energy where absorption coefficient is about 8 cm-1, optical transmission).", "Measured on As2Se2Te (amorphous): optical gap 1.01 eV (optical absorption edge)."], "notes_on_the_results": {"notes": ["DFT reaches this structure both by itself and after a learned potential has taken the relaxation's first steps. No distortion of lower symmetry was looked for, except any that an order of spins or orbitals brings, so the crystal may be unstable against one.", "Through its 1 Se, As1 shares corners with 2 As (As–Se–As 92°). Through its 5 Se, As2 shares edges with 4 As, and corners with 2 As (As–Se–As 92°). That count leaves out Te.", "The strongest bonds, judged by their lengths, form chains, and the shortest contact between those is As–Se at 3.30 Å.", "Another structure of this formula, one built by analogy with a form of Sb₂TeSe₂, in space group R3m, whose strongest bonds, judged by their lengths, form layers, lies 19 meV per atom above the crystal.", "No moments survive from a start with parallel spins.", "The band gap is indirect, from a point near k = (0, 0, 0.3) to the zone-boundary point k = (1, 0, −0.5). The least direct gap lies at a point near k = (0.09, 0, −0.34). Here k is in the reciprocal axes of the conventional cell."]}, "run_times": {"relaxation_and_ground_state": ["r²SCAN+rVV10 single point (10 atoms, 40 k-points, spin-polarised): 3 s on one H100 GPU.", "r²SCAN+rVV10 single point (10 atoms, 40 k-points, spin-polarised): 16 s on 16 vCPUs (Intel Xeon).", "r²SCAN+rVV10 single point (10 atoms, 60 k-points): 12 s on 4 vCPUs (Intel Xeon Platinum 8488C).", "r²SCAN+rVV10 relaxation, 4 runs (10 atoms): from 16 s (40 k-points, 7 steps) to 54 s (80 k-points, 10 steps) on 4 vCPUs, summing to 2.4 min.", "r²SCAN+rVV10 relaxation (10 atoms, 144 k-points, 2 steps): 7 s on 16 vCPUs (Intel Xeon).", "r²SCAN+rVV10 single point with band energies, 4 runs (10 atoms, 108 k-points): from 10 s (bands at 11 k-points) to 30 s (bands at 157 k-points) on 4 vCPUs, summing to 84 s.", "r²SCAN+rVV10+SOC single point with band energies (10 atoms, 60 k-points, bands at 13 k-points): 11 s on 16 vCPUs (AMD EPYC).", "Together these used 25 vCPU-minutes and 3 s of an H100."]}}